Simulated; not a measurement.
{"formula": "Y3Bi2P", "space_group": "P-3m1", "property": "relaxed structure and formation energy", "method": {"name": "r²SCAN+rVV10", "program": "dft"}, "notes": ["A learned potential took the relaxation's first steps, and DFT finished it. No distortion of lower symmetry was looked for, except any that an order of spins or orbitals brings, so the crystal may be unstable against one.", "The hull is built from a list of measured and predicted phases of these elements, in the same method. Most of those were relaxed by a learned potential and then loosely by DFT, which in a few left the potential's cell as it was.", "In our tests the cohesive energies of 22 transition metals missed by 0.4 eV per atom on average, and a compound carries its elements' errors in proportion.", "Without spin–orbit coupling, which lowers free atoms of Tl, Pb, Bi and Po, the cohesive energy is too high.", "The states at the Fermi level are averaged over about 0.1 eV.", "A label such as Y1 counts that element's sites, in the structure's order.", "Our list of phases has no other structure of this formula, so none was compared."], "structure": {"cell": {"a": 4.259, "c": 10.698}, "sites": [["Y", "1a", 0, 0, 0], ["Y", "2d", "1/3", "2/3", 0.3573], ["Bi", "2d", "1/3", "2/3", 0.8233], ["P", "1b", 0, 0, 0.5]], "relaxed_in": "r²SCAN+rVV10", "before_relaxation": {"source": "a calculated one from the Open Quantum Materials Database", "space_group": "P-3m1", "cell": {"a": 4.275, "c": 10.778}, "sites": [["Y", "1a", 0, 0, 0], ["Y", "2d", "1/3", "2/3", 0.3598], ["Bi", "2d", "1/3", "2/3", 0.8224], ["P", "1b", 0, 0, 0.5]]}}, "values": {"formation_energy_eV_per_atom": -1.342, "energy_above_hull_meV_per_atom": 47, "cohesive_energy_eV_per_atom": 4.95, "band_gap_eV": 0.0, "states_at_fermi_level_per_eV_per_atom": 0.16, "unenhanced_sommerfeld_coefficient_mJ_per_K2_per_mol_of_atoms": 0.39, "density_g_per_cm3": 7.07, "volume_Å3_per_atom": 28.01, "magnetic_order": "none", "formation_energy_with_spin_orbit_eV_per_atom": -1.336, "band_gap_with_spin_orbit_eV": 0.0, "states_at_fermi_level_with_spin_orbit_per_eV_per_atom": 0.19, "dimensions_of_bonding": 3, "is_polar": false, "nearest_neighbours_Å": {"Y–P": 2.89, "Y–Bi": 3.1}, "neighbours": {"Y1": "6 Bi at 3.10 Å [octahedron, angles 87 to 93°]", "Y2": "3 P at 2.89 Å and 3 Bi at 3.13 Å", "Bi": "6 Y (3 at 3.10 and 3 at 3.13 Å) [octahedron, angles 86 to 94°]", "P": "6 Y at 2.89 Å [PY₆ octahedron, angles 85 to 95°]"}, "shortest_distances_of_other_pairs_Å": {"Y–Y": 3.92}, "lowest_mixture_of_other_formulas": [{"formula": "YBi", "space_group": "Fm-3m", "share_of_atoms": 0.667, "formation_energy_eV_per_atom": -1.141, "structure_is_from": "the Materials Project"}, {"formula": "YP", "space_group": "Fm-3m", "share_of_atoms": 0.333, "formation_energy_eV_per_atom": -1.885, "structure_is_from": "the Materials Project"}], "energy_above_that_mixture_meV_per_atom": 47}, "notes_on_the_results": {"notes": ["The values with spin–orbit coupling rest on a further run, with no atom moved. All the others leave it out. The coupling's change in the states at the Fermi level is only rough, above all near a band's edge, since its tetrahedra aren't corrected for the bands' curvature.", "Through its 3 P, Y2 shares edges with 3 Y, and corners with 9 Y (Y–P–Y 95 to 180°). That count leaves out Bi.", "The formation energy is relative to hcp Y (ferromagnetic in r²SCAN+rVV10, unlike the real metal; the moments lower that metal by about 40 meV per Y atom), rhombohedral Bi and black P (measured enthalpies usually start from red P or else from white P, which lies higher).", "No lower state came from starting with parallel spins.", "Its electrons could fill whole bands, but these overlap the next by at least 1.28 eV."], "on_the_method": {"known_error": "On compounds with a large volume per atom in our tests, it missed measured formation enthalpies by 0.06 eV per atom and volumes by 1.7% on average. Its competing phases and elements may have used any of our builds. Put on one zero, their energies agreed within 0.13 meV per atom in nine of ten, but about one magnetic run in fifty ended in another state."}}, "run_times": {"relaxation_and_ground_state": ["The learned potential PET-MAD, first guess at the structure, which DFT may not use (6 atoms): 13 s on 4 vCPUs (AMD EPYC).", "r²SCAN+rVV10 single point, 5 runs (6 atoms): from 7 s (243 k-points, light settings) to 11 s (576 k-points) on 4 vCPUs (AMD EPYC), summing to 45 s.", "r²SCAN+rVV10 relaxation (6 atoms, 243 k-points, 5 steps): 9 s on 16 vCPUs (AMD EPYC).", "r²SCAN+rVV10 single point with band energies (6 atoms, 243 k-points, bands at 166 k-points): 7 s on 16 vCPUs (AMD EPYC).", "r²SCAN+rVV10 single point with density of states (6 atoms, 144 k-points, 1,152-point k-mesh for the density of states): 9 s on 4 vCPUs (AMD EPYC).", "r²SCAN+rVV10+SOC single point with density of states (6 atoms, 144 k-points, 1,152-point k-mesh for the density of states): 12 s on 16 vCPUs (AMD EPYC).", "Together these used 12 vCPU-minutes."]}}